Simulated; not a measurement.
{"formula": "Pt2AgSn", "space_group": "Fm-3m", "property": "optical response and colour of a metal", "method": {"name": "r²SCAN", "program": "dft", "known_error": "In our tests on 21 metals, its reflectance near 633 nm missed the measured one by 4 percentage points in the median, but by 19 to 28 in copper, TiN and AuAl₂, and in an earlier test by 38 in VN."}, "notes": ["The spectrum is that of independent particles, without local fields or spin–orbit coupling. The free electrons' damping isn't calculated, but taken as 0.1 eV. The transitions between bands are smeared by 0.1 eV, and their lifetimes, which would smooth peaks and dips, are left out.", "A reflectance is a flat surface's at normal incidence, and the colour is that of its mirror reflection in daylight. They and ε are means over polarisations. The film is free-standing and has that mean ε, and the sunlight is AM1.5G. The sphere is far smaller than the wavelength, and a value for a range is a mean over photon energy. The dip is the lowest clear local minimum from 390 to 750 nm, and its place is only rough.", "r²SCAN puts the filled d bands of Ag too high, so any transitions from them begin too low, in a true metal by some tenths of an eV.", "The lowest plasmon is taken as the first energy at which ε₁ rises through zero with an ε₂ under 2, or under 5 if that zero is sharp. The strongest peak of energy loss can lie far higher. Over 8 eV ε₁ often grazes zero, so the plasmon can be many eV wide, and another zero could have counted. Its energy hasn't been tested against measurement."], "structure": {"cell": {"a": 6.47}, "sites": [["Pt", "8c", 0.25, 0.25, 0.25], ["Ag", "4a", 0, 0, 0], ["Sn", "4b", 0.5, 0.5, 0.5]], "relaxed_in": "r²SCAN", "starting_structure": "a calculated one from the Alexandria database"}, "values": {"unscreened_plasma_energy_of_free_electrons_eV": 7.86, "lowest_plasmon_eV": 16.77, "interband_onset_eV": null, "reflectance_percent": {"450 nm": 33, "550 nm": 46, "633 nm": 55, "650 nm": 57}, "permittivity_at_633_nm": {"ε1": -4.8, "ε2": 8.0}, "dip_in_reflectance": {"wavelength_nm": 460, "reflectance_percent": 32}, "interband_ε2": {"0.5 eV": 13, "0.75 eV": 4.7, "1 eV": 2.5, "1.25 eV": 2.3, "1.5 eV": 3.8, "2 eV": 7.3, "3 eV": 9.7, "5 eV": 7.2}, "plasmonic_quality_−ε1/ε2_at_633_nm": 0.6, "colour_CIELAB": {"L*": 74, "a*": 3, "b*": 15, "C*": 15}, "sunlight_absorbed_by_an_opaque_piece_percent": 32, "daylight_through_a_10_nm_film_percent": 46, "absorption_of_a_small_sphere_in_water_um2_per_um3": {"400 to 700 nm": 26, "700 to 1350 nm": 4.9}, "mean_interband_ε2_from_800_to_2500_nm": 4.1}, "ground_state": {"method": "r²SCAN", "program": "dft", "energy_above_hull_meV_per_atom": 116, "magnetic_order": "none"}, "notes_on_the_results": {"notes": ["The mean ε₁ first rises through zero at 2.54 eV, but with an ε₂ of 6.9 that is too damped to count as a plasmon. The lowest zero that is sharp, or has little loss, is the plasmon at 16.77 eV.", "Up to 8 eV, the mean ε₂ of the transitions between bands has local peaks of 12 at 3.3 eV and 9.0 at 5.8 eV. It is already over 1 at 0.3 eV, the lowest energy that is looked at, so no onset is given. A clear window, in which it stays under 1 just above the plasmon, is looked for only where the plasmon lies under 5 eV.", "Between 0.5 and 5 eV, a small sphere of it in water absorbs with its most prominent peak at 2.48 eV, where its cross-section for each volume is 32 μm² per μm³ and ε is −0.79 + 7.1i. By 5 eV that cross-section has risen further, to 57. The sphere's plasmon needs ε₁ near −3.5 and a small ε₂."]}, "run_times": {"this_property": ["r²SCAN single point with independent-particle optics (4 atoms, 1,024 k-points, 67 bands, k·p interpolation between the k-points): 36 s on 4 vCPUs (Intel Xeon)."]}}